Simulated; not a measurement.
{"material": "amorphous Si₂Ta₂O₉ on Si", "family": "amorphous insulators on silicon, germanium and other cubic channels", "design": {"channel": "Si", "host": "Ta", "guest": "Si", "share": 0.5, "nitrogen": 0}, "what": "one periodic stack of amorphous Si₂Ta₂O₉ and Si(001), with two interfaces", "formula": "Ta18O97Si106", "method": "A stack is periodic, with two abrupt interfaces on Si(001), and has no native oxide, interlayer, hydrogen or fixed charge. The insulator has just enough extra anions to take the electrons of the faces' cut bonds. The insulator was melted and quenched between the faces by the learned potential PET-MAD, with every mass set to 25 u, under restraints that keep the channel whole, its back bonds free of anions, the anions apart and the film unpolarised. Then r²SCAN relaxed it for up to about eight steps at one k-point, with the channel's inner planes held, and lined up the two sides by the potentials at their atoms. The insulator's edges are medians over 6 cells of the glass alone, which PET-MAD quenched and r²SCAN relaxed. They are from PBE0 with 1/ε∞ of exact exchange, in one snapshot of PET-MAD's zero-point and 300 K vibrations. The channel's edges are HSE06's at r²SCAN's lattice, with the valence edge raised as spin–orbit coupling raises r²SCAN's. The code is our DFT code, but for the channel's lattice and spin–orbit shift and the glass's ε∞, which are VASP's.", "check_against_measurements": {"summary": "This method failed its check, against internal photoemission from one group on 12 channels and photoemission from seven groups on silicon. Between channels, a change in the insulator's conduction edge over the channel's valence edge was 0.68 eV off (root mean square), where 0.5 was allowed and predicting no change gives 0.70. A change of insulator was 0.69 eV off for electrons, against 0.64, and 0.87 for holes, against 0.92. Without silica, both were about twice as far off as predicting no change. Against internal photoemission, the conduction edges of insulators other than silica lay 0.5 eV too low on silicon, on average, and 0.5 eV too high on germanium. Barriers for holes were 0.7 eV too high on average, and Al₂O₃'s and HfO₂'s on silicon 0.9 to 2.3 eV too high. Nine of the alloy channels weren't compared, SiGe among them. The channel's gap, which the barrier for electrons subtracts, is unchecked, as are the density, the permittivity and the bonds.", "properties": {}}, "caveats": ["The potential feels no long-range field, and it sets where the ions near the interface end up, and so the interface's dipole. Melting eight pairs again in r²SCAN moved their mean barriers by up to 0.7 eV, and the standard errors leave that out.", "A stack has a gap if r²SCAN gives it over 0.3 eV at its one k-point. The others are averaged in, and the mean is unsound if they are the majority.", "By our own rule, a cell is partly crystallised if its cations' strongest Bragg peak is over half a perfect crystal's. Glassy ones have 0.15 to 0.4 of it, and some lie between.", "The hybrid's gaps of these glasses can miss those of real films by about 2 eV either way. Silica's is 9.9 eV against a measured 8.9 (Afanas'ev and Stesmans, 2000)."], "against_photoemission": "This very pair wasn't compared. In the check's Si₀.₆Hf₀.₄O₂ on Si, the insulator's conduction edge over the channel's valence edge is 0.28 eV above one group's measured value, and the barrier for holes is 1.22 eV above one group's measured value. In the check's SiO₂ on Si, the insulator's conduction edge over the channel's valence edge is 0.11 eV below the median of 3 series of measurements (whose values span 0.2 eV), and the barrier for holes is 1.13 eV above the median of 5 series of measurements (whose values span 0.5 eV). In the check's Ta₂O₅ on Si, the barrier for holes is 0.53 eV above one group's measured value. This design may miss by another amount.", "this_stack": {"electron_barrier_ev": 0.485, "hole_barrier_ev": 5.155, "r2scan_gap_at_one_k_point_ev": 0.033}, "mean_of_all_stacks": {"electron_barrier_ev": 0.954, "hole_barrier_ev": 4.686, "percent_with_a_gap": 60.0}, "partly_crystallised": false, "strongest_bragg_peak_of_the_cations": 0.219, "mean_atom_of_the_channel_faces": {"bonds_to_insulator_anions": 2.188, "bonds_to_insulator_cations": 0.0, "bonds_along_the_face": 0.0, "share_with_under_four_bonds": 0.0}, "largest_force_left_ev_angstrom": 0.409, "quench_ps": 13.8, "structure_from_learned_potential": {"lattice_angstrom": [[10.88, 0.0, 0.0], [0.0, 10.88, 0.0], [0.0, 0.0, 33.095]], "sites_fractional": [["Si", 0.0746, 0.9981, 0.4288], ["Si", 0.2191, 0.2272, 0.4071], ["Si", 0.9551, 0.4596, 0.4153], ["Si", 0.2523, 0.8168, 0.4234], ["Si", 0.4824, 0.9729, 0.4123], ["Si", 0.7475, 0.2521, 0.414], ["Si", 0.5117, 0.5258, 0.411], ["Si", 0.7144, 0.7283, 0.4082], ["Si", 0.1111, 0.3745, 0.371], ["Si", 0.3682, 0.1152, 0.3712], ["Si", 0.1166, 0.8772, 0.3699], ["Si", 0.3602, 0.6332, 0.373], ["Si", 0.6154, 0.3714, 0.3717], ["Si", 0.867, 0.1166, 0.3726], ["Si", 0.6168, 0.8722, 0.3674], ["Si", 0.8666, 0.6169, 0.3734], ["Si", 0.9901, 0.2434, 0.3301], ["Si", 0.2466, 0.9957, 0.3281], ["Si", 0.9935, 0.7435, 0.331], ["Si", 0.2465, 0.4995, 0.3309], ["Si", 0.4937, 0.2455, 0.3302], ["Si", 0.7481, 0.998, 0.3292], ["Si", 0.4904, 0.7433, 0.3287], ["Si", 0.7452, 0.4944, 0.3296], ["Si", 0.125, 0.125, 0.2876], ["Si", 0.375, 0.375, 0.2876], ["Si", 0.125, 0.625, 0.2876], ["Si", 0.375, 0.875, 0.2876], ["Si", 0.625, 0.125, 0.2876], ["Si", 0.875, 0.375, 0.2876], ["Si", 0.625, 0.625, 0.2876], ["Si", 0.875, 0.875, 0.2876], ["Si", 0.0, 0.0, 0.2466], ["Si", 0.25, 0.25, 0.2466], ["Si", 0.0, 0.5, 0.2466], ["Si", 0.25, 0.75, 0.2466], ["Si", 0.5, 0.0, 0.2466], ["Si", 0.75, 0.25, 0.2466], ["Si", 0.5, 0.5, 0.2466], ["Si", 0.75, 0.75, 0.2466], ["Si", 0.125, 0.375, 0.2055], ["Si", 0.375, 0.125, 0.2055], ["Si", 0.125, 0.875, 0.2055], ["Si", 0.375, 0.625, 0.2055], ["Si", 0.625, 0.375, 0.2055], ["Si", 0.875, 0.125, 0.2055], ["Si", 0.625, 0.875, 0.2055], ["Si", 0.875, 0.625, 0.2055], ["Si", 0.0, 0.25, 0.1644], ["Si", 0.25, 0.0, 0.1644], ["Si", 0.0, 0.75, 0.1644], ["Si", 0.25, 0.5, 0.1644], ["Si", 0.5, 0.25, 0.1644], ["Si", 0.75, 0.0, 0.1644], ["Si", 0.5, 0.75, 0.1644], ["Si", 0.75, 0.5, 0.1644], ["Si", 0.125, 0.125, 0.1233], ["Si", 0.375, 0.375, 0.1233], ["Si", 0.125, 0.625, 0.1233], ["Si", 0.375, 0.875, 0.1233], ["Si", 0.625, 0.125, 0.1233], ["Si", 0.875, 0.375, 0.1233], ["Si", 0.625, 0.625, 0.1233], ["Si", 0.875, 0.875, 0.1233], ["Si", 0.0037, 0.994, 0.0819], ["Si", 0.2537, 0.2486, 0.0823], ["Si", 0.0016, 0.5001, 0.0821], ["Si", 0.2499, 0.7459, 0.0827], ["Si", 0.5019, 0.0035, 0.0818], ["Si", 0.755, 0.2407, 0.0819], ["Si", 0.5007, 0.4995, 0.0837], ["Si", 0.7453, 0.7542, 0.0846], ["Si", 0.1332, 0.378, 0.0413], ["Si", 0.3718, 0.1188, 0.0398], ["Si", 0.1237, 0.862, 0.0405], ["Si", 0.3793, 0.6256, 0.0427], ["Si", 0.6161, 0.3616, 0.0457], ["Si", 0.885, 0.1193, 0.0392], ["Si", 0.627, 0.8761, 0.0421], ["Si", 0.8678, 0.6302, 0.0458], ["Si", 0.052, 0.2145, 0.0039], ["Si", 0.2502, 0.9835, 0.9997], ["Si", 0.9764, 0.7527, 0.0004], ["Si", 0.2755, 0.4888, 0.0003], ["Si", 0.4698, 0.2722, 0.0012], ["Si", 0.7801, 0.9654, 0.0016], ["Si", 0.4744, 0.778, 0.0036], ["Si", 0.7537, 0.4834, 0.0126], ["O", 0.9816, 0.4926, 0.4634], ["O", 0.5987, 0.5974, 0.8255], ["O", 0.2992, 0.2896, 0.4438], ["Ta", 0.9518, 0.6968, 0.7904], ["O", 0.3876, 0.864, 0.7703], ["O", 0.2234, 0.2749, 0.5854], ["O", 0.553, 0.2544, 0.7575], ["O", 0.068, 0.9142, 0.6791], ["Ta", 0.1615, 0.9302, 0.8985], ["O", 0.1289, 0.7629, 0.7968], ["O", 0.9925, 0.9297, 0.8826], ["O", 0.7079, 0.7822, 0.5255], ["Si", 0.6049, 0.9366, 0.8672], ["O", 0.7112, 0.0105, 0.9593], ["Ta", 0.7692, 0.6396, 0.587], ["O", 0.1116, 0.1436, 0.429], ["O", 0.1816, 0.0617, 0.6237], ["O", 0.2292, 0.5629, 0.9598], ["O", 0.6671, 0.0622, 0.5941], ["O", 0.6632, 0.4203, 0.8919], ["O", 0.1806, 0.1065, 0.8853], ["O", 0.7822, 0.5499, 0.6295], ["O", 0.9576, 0.9725, 0.4583], ["O", 0.929, 0.0293, 0.6259], ["O", 0.35, 0.1977, 0.8335], ["Ta", 0.2847, 0.8052, 0.8116], ["O", 0.7534, 0.2, 0.883], ["Ta", 0.2661, 0.6591, 0.5089], ["O", 0.0329, 0.5067, 0.786], ["O", 0.1228, 0.3698, 0.7099], ["O", 0.74, 0.1894, 0.7243], ["Si", 0.9528, 0.8722, 0.7076], ["O", 0.3642, 0.6673, 0.8291], ["O", 0.532, 0.7156, 0.9629], ["O", 0.5832, 0.6528, 0.5825], ["O", 0.9123, 0.0691, 0.8214], ["O", 0.5529, 0.1341, 0.5271], ["O", 0.7102, 0.6514, 0.9104], ["Ta", 0.2309, 0.4045, 0.5481], ["Si", 0.7352, 0.5099, 0.9228], ["O", 0.9495, 0.6712, 0.571], ["Si", 0.5389, 0.8748, 0.7751], ["O", 0.9355, 0.7139, 0.493], ["O", 0.291, 0.2468, 0.6577], ["Si", 0.8861, 0.9471, 0.8482], ["O", 0.8748, 0.4499, 0.9236], ["O", 0.2088, 0.9563, 0.9502], ["O", 0.0953, 0.5139, 0.8974], ["Ta", 0.8492, 0.8809, 0.49], ["O", 0.5575, 0.0583, 0.8903], ["Si", 0.6497, 0.6118, 0.7793], ["O", 0.7545, 0.8142, 0.6072], ["O", 0.1687, 0.7487, 0.9052], ["Ta", 0.5541, 0.7747, 0.5452], ["O", 0.7979, 0.6196, 0.781], ["Si", 0.2019, 0.1828, 0.8443], ["O", 0.7637, 0.8083, 0.4464], ["O", 0.7731, 0.2499, 0.9579], ["O", 0.7391, 0.0135, 0.4992], ["Si", 0.353, 0.3888, 0.4735], ["O", 0.6167, 0.6251, 0.4261], ["O", 0.3645, 0.328, 0.5184], ["Ta", 0.942, 0.5581, 0.5143], ["O", 0.6093, 0.493, 0.7532], ["Ta", 0.6577, 0.1455, 0.9296], ["O", 0.5336, 0.0247, 0.456], ["Ta", 0.0146, 0.1007, 0.7746], ["O", 0.4126, 0.4438, 0.8332], ["Si", 0.5342, 0.0717, 0.5714], ["O", 0.5749, 0.2959, 0.6818], ["O", 0.8505, 0.3559, 0.4246], ["Ta", 0.7653, 0.9644, 0.6323], ["Si", 0.2824, 0.1708, 0.6155], ["O", 0.5576, 0.9127, 0.8218], ["Si", 0.8893, 0.3405, 0.9579], ["O", 0.9558, 0.2634, 0.7684], ["O", 0.0178, 0.6723, 0.9604], ["O", 0.9493, 0.9739, 0.7445], ["O", 0.7538, 0.9394, 0.8693], ["O", 0.3244, 0.3196, 0.7604], ["O", 0.6854, 0.5045, 0.9687], ["Si", 0.5678, 0.6992, 0.9165], ["O", 0.4769, 0.5983, 0.8951], ["O", 0.3713, 0.8798, 0.9937], ["Ta", 0.014, 0.4577, 0.8497], ["O", 0.8822, 0.4076, 0.0016], ["O", 0.4003, 0.1188, 0.7143], ["Si", 0.6269, 0.1002, 0.4848], ["O", 0.1508, 0.1085, 0.9981], ["O", 0.6141, 0.3016, 0.8278], ["O", 0.1544, 0.0893, 0.8081], ["O", 0.1375, 0.132, 0.7303], ["O", 0.8279, 0.8838, 0.6821], ["O", 0.0166, 0.2667, 0.9574], ["Ta", 0.4506, 0.3026, 0.8026], ["Si", 0.7237, 0.325, 0.8591], ["O", 0.1244, 0.3135, 0.8428], ["O", 0.7912, 0.5272, 0.5385], ["O", 0.3744, 0.3811, 0.9873], ["O", 0.9441, 0.8995, 0.5409], ["O", 0.5953, 0.7424, 0.7636], ["Si", 0.1282, 0.626, 0.93], ["O", 0.416, 0.1266, 0.5974], ["Si", 0.0672, 0.9694, 0.633], ["O", 0.4974, 0.9243, 0.5655], ["O", 0.2294, 0.7039, 0.4566], ["O", 0.4263, 0.7207, 0.5105], ["O", 0.682, 0.2127, 0.4578], ["O", 0.2435, 0.4884, 0.4889], ["Ta", 0.6725, 0.3501, 0.7223], ["O", 0.2961, 0.5532, 0.5624], ["O", 0.9652, 0.6223, 0.8444], ["O", 0.5927, 0.984, 0.7487], ["O", 0.8796, 0.8614, 0.9864], ["Ta", 0.9897, 0.4062, 0.7406], ["O", 0.9689, 0.7441, 0.7333], ["O", 0.2836, 0.9077, 0.8559], ["Ta", 0.5777, 0.1127, 0.7104], ["O", 0.528, 0.2164, 0.9587], ["O", 0.1898, 0.9289, 0.4514], ["O", 0.8575, 0.3825, 0.8439], ["Si", 0.0283, 0.7988, 0.5625], ["O", 0.0654, 0.4567, 0.5418], ["O", 0.0821, 0.8506, 0.6043], ["Si", 0.4684, 0.5736, 0.8472], ["O", 0.5504, 0.8252, 0.8931], ["O", 0.3969, 0.8558, 0.426], ["O", 0.4645, 0.4666, 0.4555], ["O", 0.1502, 0.7504, 0.5372], ["O", 0.6296, 0.0171, 0.6676], ["O", 0.8383, 0.4277, 0.7152], ["Ta", 0.2656, 0.2313, 0.7143], ["O", 0.8902, 0.8369, 0.8146]]}, "structure_after_r2scan": {"lattice_angstrom": [[10.88, 0.0, 0.0], [0.0, 10.88, 0.0], [0.0, 0.0, 33.095]], "sites_fractional": [["Si", 0.0873, 0.0026, 0.4237], ["Si", 0.2261, 0.2325, 0.4048], ["Si", 0.961, 0.4617, 0.4122], ["Si", 0.2643, 0.8176, 0.4172], ["Si", 0.4909, 0.9745, 0.4091], ["Si", 0.7528, 0.2562, 0.4088], ["Si", 0.5198, 0.5306, 0.4088], ["Si", 0.7227, 0.7318, 0.405], ["Si", 0.1162, 0.3772, 0.3691], ["Si", 0.373, 0.117, 0.3702], ["Si", 0.1209, 0.8766, 0.3674], ["Si", 0.3641, 0.6354, 0.3725], ["Si", 0.6172, 0.3752, 0.3698], ["Si", 0.875, 0.1125, 0.3729], ["Si", 0.6244, 0.8755, 0.3647], ["Si", 0.8725, 0.6184, 0.3715], ["Si", 0.9914, 0.2442, 0.3296], ["Si", 0.2494, 0.9979, 0.3274], ["Si", 0.9958, 0.7452, 0.3294], ["Si", 0.2499, 0.5025, 0.33], ["Si", 0.4957, 0.2471, 0.3291], ["Si", 0.7534, 0.0028, 0.3279], ["Si", 0.4937, 0.7459, 0.328], ["Si", 0.7476, 0.4966, 0.3285], ["Si", 0.125, 0.125, 0.2876], ["Si", 0.375, 0.375, 0.2876], ["Si", 0.125, 0.625, 0.2876], ["Si", 0.375, 0.875, 0.2876], ["Si", 0.625, 0.125, 0.2876], ["Si", 0.875, 0.375, 0.2876], ["Si", 0.625, 0.625, 0.2876], ["Si", 0.875, 0.875, 0.2876], ["Si", 0.0, 0.0, 0.2466], ["Si", 0.25, 0.25, 0.2466], ["Si", 0.0, 0.5, 0.2466], ["Si", 0.25, 0.75, 0.2466], ["Si", 0.5, 0.0, 0.2466], ["Si", 0.75, 0.25, 0.2466], ["Si", 0.5, 0.5, 0.2466], ["Si", 0.75, 0.75, 0.2466], ["Si", 0.125, 0.375, 0.2055], ["Si", 0.375, 0.125, 0.2055], ["Si", 0.125, 0.875, 0.2055], ["Si", 0.375, 0.625, 0.2055], ["Si", 0.625, 0.375, 0.2055], ["Si", 0.875, 0.125, 0.2055], ["Si", 0.625, 0.875, 0.2055], ["Si", 0.875, 0.625, 0.2055], ["Si", 0.0, 0.25, 0.1644], ["Si", 0.25, 0.0, 0.1644], ["Si", 0.0, 0.75, 0.1644], ["Si", 0.25, 0.5, 0.1644], ["Si", 0.5, 0.25, 0.1644], ["Si", 0.75, 0.0, 0.1644], ["Si", 0.5, 0.75, 0.1644], ["Si", 0.75, 0.5, 0.1644], ["Si", 0.125, 0.125, 0.1233], ["Si", 0.375, 0.375, 0.1233], ["Si", 0.125, 0.625, 0.1233], ["Si", 0.375, 0.875, 0.1233], ["Si", 0.625, 0.125, 0.1233], ["Si", 0.875, 0.375, 0.1233], ["Si", 0.625, 0.625, 0.1233], ["Si", 0.875, 0.875, 0.1233], ["Si", 0.0035, 0.996, 0.0819], ["Si", 0.2527, 0.2504, 0.082], ["Si", 0.0012, 0.5, 0.0818], ["Si", 0.2516, 0.7463, 0.0825], ["Si", 0.5025, 0.0034, 0.0816], ["Si", 0.7549, 0.2428, 0.0815], ["Si", 0.5026, 0.4998, 0.0833], ["Si", 0.7447, 0.7549, 0.0845], ["Si", 0.1338, 0.3812, 0.04], ["Si", 0.3738, 0.1221, 0.04], ["Si", 0.1281, 0.8681, 0.0409], ["Si", 0.3855, 0.6298, 0.0419], ["Si", 0.6202, 0.3659, 0.0437], ["Si", 0.8879, 0.1242, 0.0385], ["Si", 0.6282, 0.877, 0.041], ["Si", 0.8702, 0.6343, 0.0456], ["Si", 0.0555, 0.2173, 0.002], ["Si", 0.2546, 0.9884, 0.9994], ["Si", 0.9796, 0.7623, 0.0024], ["Si", 0.281, 0.4929, 0.001], ["Si", 0.47, 0.2758, 0.0012], ["Si", 0.7833, 0.9696, 0.0025], ["Si", 0.4781, 0.7816, 0.0005], ["Si", 0.7579, 0.49, 0.0107], ["O", 0.9819, 0.4938, 0.461], ["O", 0.6218, 0.6069, 0.8173], ["O", 0.3051, 0.2985, 0.441], ["Ta", 0.9904, 0.7026, 0.7809], ["O", 0.4116, 0.8981, 0.763], ["O", 0.2376, 0.2928, 0.5852], ["O", 0.565, 0.3129, 0.7522], ["O", 0.0778, 0.9432, 0.6743], ["Ta", 0.1721, 0.9344, 0.8976], ["O", 0.163, 0.7766, 0.7867], ["O", 0.0032, 0.9429, 0.8832], ["O", 0.7173, 0.7912, 0.5198], ["Si", 0.6205, 0.947, 0.8636], ["O", 0.7165, 0.0147, 0.9594], ["Ta", 0.7768, 0.6503, 0.5848], ["O", 0.1177, 0.1499, 0.426], ["O", 0.1911, 0.0717, 0.6145], ["O", 0.2414, 0.5762, 0.9614], ["O", 0.6742, 0.072, 0.5889], ["O", 0.6609, 0.4197, 0.8892], ["O", 0.1969, 0.1106, 0.8851], ["O", 0.7884, 0.5617, 0.6276], ["O", 0.9764, 0.9709, 0.4554], ["O", 0.9395, 0.0462, 0.6182], ["O", 0.3565, 0.2225, 0.8345], ["Ta", 0.3102, 0.8326, 0.8045], ["O", 0.7579, 0.2, 0.8839], ["Ta", 0.2755, 0.6695, 0.5045], ["O", 0.0626, 0.5536, 0.7552], ["O", 0.153, 0.3676, 0.6979], ["O", 0.7575, 0.2262, 0.7275], ["Si", 0.9627, 0.9056, 0.7037], ["O", 0.3974, 0.695, 0.8184], ["O", 0.5322, 0.7262, 0.9571], ["O", 0.5937, 0.6657, 0.5783], ["O", 0.9274, 0.0728, 0.8185], ["O", 0.5651, 0.1439, 0.5214], ["O", 0.7155, 0.6506, 0.9064], ["Ta", 0.2417, 0.418, 0.5462], ["Si", 0.7343, 0.5093, 0.9197], ["O", 0.9571, 0.6795, 0.5682], ["Si", 0.5606, 0.9092, 0.7717], ["O", 0.9469, 0.7175, 0.49], ["O", 0.318, 0.2337, 0.6549], ["Si", 0.9077, 0.9487, 0.8452], ["O", 0.8768, 0.4463, 0.9181], ["O", 0.212, 0.9588, 0.9496], ["O", 0.0922, 0.5262, 0.9045], ["Ta", 0.8615, 0.8869, 0.486], ["O", 0.5694, 0.0597, 0.8898], ["Si", 0.6785, 0.6444, 0.7732], ["O", 0.7648, 0.828, 0.6033], ["O", 0.1793, 0.7534, 0.9046], ["Ta", 0.5638, 0.7829, 0.5395], ["O", 0.8258, 0.6436, 0.7773], ["Si", 0.2127, 0.1935, 0.8457], ["O", 0.778, 0.813, 0.4422], ["O", 0.7709, 0.2594, 0.9577], ["O", 0.7534, 0.0229, 0.4937], ["Si", 0.3603, 0.3966, 0.4708], ["O", 0.6244, 0.6306, 0.4236], ["O", 0.37, 0.3363, 0.5157], ["Ta", 0.9466, 0.5627, 0.5116], ["O", 0.643, 0.5452, 0.7388], ["Ta", 0.6587, 0.1489, 0.931], ["O", 0.5442, 0.0259, 0.4524], ["Ta", 0.0272, 0.1229, 0.7728], ["O", 0.4284, 0.4669, 0.8232], ["Si", 0.5436, 0.08, 0.5652], ["O", 0.6068, 0.3165, 0.6753], ["O", 0.8571, 0.3575, 0.4201], ["Ta", 0.7784, 0.9814, 0.627], ["Si", 0.2962, 0.1788, 0.6107], ["O", 0.5607, 0.9462, 0.8189], ["Si", 0.8915, 0.3428, 0.9564], ["O", 0.9915, 0.2928, 0.7661], ["O", 0.0258, 0.6878, 0.9618], ["O", 0.9499, 0.0107, 0.7384], ["O", 0.7683, 0.9387, 0.861], ["O", 0.3286, 0.3235, 0.7588], ["O", 0.6912, 0.5087, 0.9658], ["Si", 0.5749, 0.7057, 0.9117], ["O", 0.4873, 0.6083, 0.8868], ["O", 0.3771, 0.886, 0.9908], ["Ta", 0.01, 0.4457, 0.8623], ["O", 0.8885, 0.4209, 0.9974], ["O", 0.433, 0.1391, 0.7146], ["Si", 0.638, 0.1062, 0.4796], ["O", 0.1568, 0.1152, 0.9945], ["O", 0.6169, 0.2909, 0.8265], ["O", 0.1676, 0.1104, 0.8069], ["O", 0.1578, 0.1332, 0.7288], ["O", 0.8408, 0.9043, 0.6764], ["O", 0.0169, 0.2673, 0.9548], ["Ta", 0.4602, 0.3166, 0.7997], ["Si", 0.7257, 0.3201, 0.8581], ["O", 0.1263, 0.3203, 0.8484], ["O", 0.796, 0.5362, 0.537], ["O", 0.376, 0.3843, 0.9855], ["O", 0.954, 0.9053, 0.5373], ["O", 0.6267, 0.7799, 0.7623], ["Si", 0.1375, 0.64, 0.9334], ["O", 0.425, 0.1355, 0.5896], ["Si", 0.0767, 0.9846, 0.627], ["O", 0.5075, 0.9334, 0.5588], ["O", 0.2328, 0.7131, 0.4531], ["O", 0.4368, 0.7273, 0.5048], ["O", 0.6863, 0.2203, 0.4527], ["O", 0.2521, 0.4985, 0.4858], ["Ta", 0.6944, 0.3875, 0.7159], ["O", 0.3097, 0.5656, 0.5586], ["O", 0.0171, 0.5771, 0.8293], ["O", 0.6262, 0.0166, 0.7473], ["O", 0.8821, 0.8672, 0.986], ["Ta", 0.0184, 0.4161, 0.7274], ["O", 0.9842, 0.7794, 0.7288], ["O", 0.2901, 0.9123, 0.853], ["Ta", 0.6068, 0.1444, 0.7083], ["O", 0.5253, 0.2172, 0.9583], ["O", 0.2109, 0.9403, 0.4439], ["O", 0.8545, 0.3805, 0.8419], ["Si", 0.0381, 0.805, 0.5594], ["O", 0.0764, 0.4694, 0.5386], ["O", 0.088, 0.8588, 0.6016], ["Si", 0.4889, 0.5941, 0.8385], ["O", 0.5679, 0.8261, 0.8848], ["O", 0.4106, 0.8537, 0.4217], ["O", 0.4737, 0.4724, 0.4534], ["O", 0.1616, 0.7608, 0.5346], ["O", 0.6561, 0.0512, 0.6646], ["O", 0.8648, 0.436, 0.7031], ["Ta", 0.2817, 0.2347, 0.7117], ["O", 0.9396, 0.8324, 0.8161]]}, "definitions": "The barrier for holes is the channel's valence edge less the insulator's, and that for electrons is the insulator's conduction edge less the channel's. By our own rule, the glass's valence edge passes over one filled level for every 20 anions, which in oxides usually puts it 0.2 to 0.7 eV under the highest, and with nitrogen can put it further. Its conduction edge passes over up to as many empty levels that are spread over fewer than ten atoms.", "run_times": ["r²SCAN and HSE06 on the channel's crystal in our DFT code (8 atoms): 26 s on 16 vCPUs (Intel Xeon).", "melt, quench and vibrations of the glass with PET-MAD, 6 runs (104 atoms): 1,718 to 2,191 s each on 4 vCPUs (AMD EPYC).", "r²SCAN relaxation of the glass in our DFT code, 6 runs (104 atoms): 182 to 539 s each on 16 vCPUs (AMD EPYC, Intel Xeon).", "levels of the glass in our DFT code, once with HSE06 and twice with dielectric-dependent PBE0, 6 runs (104 atoms): 229 to 577 s each on 16 vCPUs (AMD EPYC, Intel Xeon).", "melt and quench of the insulator on the channel with PET-MAD, 10 runs (221 atoms): 618 to 1,160 s each on 16 vCPUs (AMD EPYC, Intel Xeon).", "r²SCAN relaxation of the stack in our DFT code, 10 runs (221 atoms): 90 to 298 s each on 16 vCPUs (AMD EPYC, Intel Xeon)."]}